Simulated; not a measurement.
{"formula": "Co3CrO8", "space_group": "C2/m", "property": "relaxed structure and formation energy", "method": {"name": "r²SCAN+U+rVV10 (U = 2.3 eV on Co and 1 eV on Cr)", "program": "dft", "known_error": "On oxides and halides with a U in our tests, it missed measured formation enthalpies by 0.03 eV per atom and volumes by 2% on average. Its competing phases and elements may have used any of our builds. Put on one zero, their energies agreed within 0.13 meV per atom in nine of ten, but about one magnetic run in fifty ended in another state."}, "notes": ["A learned potential took the relaxation's first steps, and DFT finished it. No distortion of lower symmetry was looked for, except any that an order of spins or orbitals brings, so the crystal may be unstable against one.", "The hull is built from a list of measured and predicted phases of these elements, in the same method. Most of those were relaxed by a learned potential and then loosely by DFT, which in a few left the potential's cell as it was.", "The energies of the metals with a U, and of O₂, F₂ and Cl₂, each have a shift that is fitted to measured formation enthalpies.", "A label such as Co1 counts that element's sites, in the structure's order.", "The formation energy is relative to Co's fitted energy, Cr's fitted energy and O₂'s fitted energy.", "In our tests on oxides, the gap in r²SCAN with a U missed measured ones by 0.5 eV on average, and was about as often too wide as too narrow.", "r²SCAN+U+rVV10 can choose the wrong magnetic order, or give one to a crystal that really has none.", "With a U, an order of the d orbitals can distort a crystal far more than it really does."], "caution": "Some of these results are doubtful; see the notes after them.", "structure": {"cell": {"a": 9.405, "b": 5.593, "c": 5.449, "beta": 122.42}, "sites": [["Co", "2a", 0, 0, 0], ["Co", "4f", 0.25, 0.25, 0.5], ["Cr", "2b", 0, 0.5, 0], ["O", "4i", 0.2352, 0, 0.2563], ["O", "4i", 0.2586, 0, 0.7323], ["O", "8j", 0.0153, 0.2477, 0.2436]], "relaxed_in": "r²SCAN+U+rVV10 (U = 2.3 eV on Co and 1 eV on Cr)", "before_relaxation": {"source": "a calculated one from the Alexandria database", "space_group": "R-3m", "cell": {"a": 5.732, "c": 14.891}, "sites": [["Co", "9d", 0.5, 0, 0.5], ["Cr", "3b", 0, 0, 0.5], ["O", "6c", 0, 0, 0.2301], ["O", "18h", 0.163, 0.837, 0.1032]]}}, "values": {"formation_energy_eV_per_atom": -1.045, "energy_above_hull_meV_per_atom": 237, "band_gap_eV": 0.59, "gap_is_direct": false, "least_direct_gap_eV": 0.72, "density_g_per_cm3": 4.9, "volume_Å3_per_atom": 10.08, "magnetic_order": "ferrimagnetic", "kind_of_order_is_decided_in_this_method": false, "net_moment_μB_per_formula_unit": 3.0, "dimensions_of_bonding": 2, "is_polar": false, "nearest_neighbours_Å": {"Co–O": 1.86, "Cr–O": 1.89}, "neighbours": {"Co1": "6 O (4 at 1.87 and 2 at 1.88 Å) [CoO₆ octahedron, angles 82 to 98°]", "Co2": "6 O (2 at 1.86 and 4 at 1.88 Å) [CoO₆ octahedron, angles 82 to 98°]", "Cr": "6 O (4 at 1.89 and 2 at 1.93 Å) [CrO₆ octahedron, angles 82 to 98°]", "O1": "3 Co at 1.88 Å", "O2": "2 Co at 1.86 Å and 1 Cr at 1.93 Å", "O3": "2 Co at 1.87 and 1.88 Å and 1 Cr at 1.89 Å"}, "shortest_distances_of_other_pairs_Å": {"Co–Co": 2.8, "Co–Cr": 2.8}, "lowest_mixture_of_other_formulas": [{"formula": "CoCrO4", "space_group": "Cmcm", "share_of_atoms": 0.5, "formation_energy_eV_per_atom": -1.557, "structure_is_from": "the Materials Project"}, {"formula": "Co3O4", "space_group": "Fd-3m", "share_of_atoms": 0.389, "formation_energy_eV_per_atom": -1.294, "structure_is_from": "the Materials Project"}, {"formula": "O2", "share_of_atoms": 0.111}], "energy_above_that_mixture_meV_per_atom": 237}, "notes_on_the_results": {"notes": ["The crystal's relaxation began in space group R-3m with 12 atoms in the primitive cell, and didn't keep that symmetry.", "Through its 6 O, each Co shares edges with 4 Co and 2 Cr. Through its 6 O, Cr shares edges with 6 Co.", "The strongest bonds, judged by their lengths, form layers, and the shortest contact between those is O–O at 2.96 Å.", "Another structure of this formula, one from the Materials Project in space group P6_3mc, lies 46 meV per atom below the crystal. That structure has a formation energy of −1.091 eV per atom and 9.5 Å³ per atom, and is listed with 24 atoms in its primitive cell. On its own mesh of k-points, that structure's gap is 0.4 eV in r²SCAN+U+rVV10 (a full calculation may find another magnetic order, and a gap that differs by about 1 eV).", "The magnetic order is undecided, since the lowest states are too close to rank with confidence.", "The gap depends on the order: in r²SCAN+U+rVV10 and on the same k-points, another state, with opposed spins and no net moment, has a gap that is 0.06 eV wider.", "Occupations of the d shells' natural orbitals, out of 1 for each spin, with U = 2.3 eV on Co and 1 eV on Cr: Co2, majority 1.00, 0.99 × 2, 0.58, 0.56 and minority 0.99 × 2, 0.44, 0.38, 0.14; Co1, majority 1.00, 0.99 × 2, 0.55, 0.54 and minority 0.99, 0.98, 0.46, 0.41, 0.16; Cr, majority 0.96, 0.95, 0.44, 0.39, 0.29 and minority 0.35, 0.34, 0.18, 0.13 × 2.", "The electrons with a U may settle in several states, and this is the lowest that a search found in this cell. The orbitals with a U have less symmetry than the starting structure, and the atoms were free to follow.", "The band gap is indirect, from a point near k = (0.29, 0.68, −0.25) to Γ. Both edges of the gap belong to the majority spin. The least direct gap within one spin lies at the zone-boundary point k = (1, 0, 0). Here k is in the reciprocal axes of the conventional cell."]}, "run_times": {"relaxation_and_ground_state": ["The learned potential PET-OMat, first guess at the structure, which DFT may not use (12 atoms): 10 s on 4 vCPUs (AMD EPYC).", "r²SCAN+U+rVV10 single point, 36 runs: from 6 s (12 atoms, 98 k-points, light settings) to 66 s (12 atoms, 128 k-points, spin-polarised, light settings) on 4 vCPUs (AMD EPYC), summing to 14 min.", "r²SCAN+U+rVV10 single point, 12 runs (spin-polarised): from 7 s to 16 s (both of those: 24 atoms, 64 k-points, light settings) on 16 vCPUs (AMD EPYC), summing to 2.3 min.", "r²SCAN+U+rVV10 search for the lowest filling of the orbitals, 4 runs (12 atoms, spin-polarised, light settings): from 26 s to 2.9 min (both of those: 3×3×3 k-mesh) on 4 vCPUs (AMD EPYC), summing to 7.5 min.", "r²SCAN+U+rVV10 relaxation, 11 runs: from 9 s (12 atoms, 175 k-points, spin-polarised, 2 steps) to 42 s (24 atoms, 108 k-points, spin-polarised, 11 steps) on 16 vCPUs (AMD EPYC), summing to 4.0 min.", "r²SCAN+U+rVV10 single point with band energies, 3 runs (12 atoms, 400 k-points, spin-polarised): from 9 s (bands at 34 k-points) to 21 s (bands at 291 k-points) on 16 vCPUs (AMD EPYC), summing to 46 s.", "Together these used 3.4 vCPU-hours."]}}